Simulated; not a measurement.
{"material": "amorphous In₂Si₂O₇ on GaSb", "family": "amorphous insulators on silicon, germanium and other cubic channels", "design": {"channel": "GaSb", "host": "Si", "guest": "In", "share": 0.5, "nitrogen": 0}, "what": "one cell of amorphous In₂Si₂O₇", "formula": "In22O77Si22", "method": "Quenched from the melt with the learned potential PET-MAD, which also gave the vibrations, and relaxed with its cell in r²SCAN (our DFT code). The gap with vibrations is from one snapshot, so its difference from the gap at rest is noisy. A gap is at Γ. It passes over one filled level for every 20 anions, and up to as many empty ones that are spread over fewer than ten atoms. The optical permittivity is from r²SCAN in VASP.", "check_against_measurements": {"summary": "This method failed its check, against internal photoemission from one group on 12 channels and photoemission from seven groups on silicon. Between channels, a change in the insulator's conduction edge over the channel's valence edge was 0.68 eV off (root mean square), where 0.5 was allowed and predicting no change gives 0.70. A change of insulator was 0.69 eV off for electrons, against 0.64, and 0.87 for holes, against 0.92. Without silica, both were about twice as far off as predicting no change. Against internal photoemission, the conduction edges of insulators other than silica lay 0.5 eV too low on silicon, on average, and 0.5 eV too high on germanium. Barriers for holes were 0.7 eV too high on average, and Al₂O₃'s and HfO₂'s on silicon 0.9 to 2.3 eV too high. Nine of the alloy channels weren't compared, SiGe among them. The channel's gap, which the barrier for electrons subtracts, is unchecked, as are the density, the permittivity and the bonds.", "properties": {}}, "caveats": ["By our own rule, a cell is partly crystallised if its cations' strongest Bragg peak is over half a perfect crystal's. Glassy ones have 0.15 to 0.4 of it, and some lie between.", "The hybrid's gaps of these glasses can miss those of real films by about 2 eV either way. Silica's is 9.9 eV against a measured 8.9 (Afanas'ev and Stesmans, 2000)."], "quench_ps": 14.4, "partly_crystallised": false, "density_g_cm3": 4.263, "optical_permittivity_zz": 2.941, "gap_ev": {"r2scan": 2.705, "hse06": 3.789, "dielectric_dependent_pbe0": 5.434, "dielectric_dependent_pbe0_with_vibrations": 5.058}, "cations": {"In": {"anions_around": 5.227, "median_bond_angstrom": 2.15}, "Si": {"anions_around": 4.0, "median_bond_angstrom": 1.623}}, "largest_force_left_ev_angstrom": 0.04, "structure_from_learned_potential": {"lattice_angstrom": [[12.014, 0.0, 0.0], [0.0, 12.014, 0.0], [0.0, 0.0, 12.014]], "sites_fractional": [["O", 0.5672, 0.7718, 0.6102], ["In", 0.3972, 0.775, 0.6222], ["O", 0.9705, 0.1111, 0.0909], ["O", 0.0973, 0.4286, 0.9754], ["In", 0.7852, 0.6197, 0.2772], ["O", 0.5165, 0.4216, 0.2079], ["In", 0.7868, 0.5872, 0.9615], ["O", 0.1132, 0.9543, 0.136], ["O", 0.7907, 0.1678, 0.5405], ["In", 0.1888, 0.6559, 0.7879], ["O", 0.2183, 0.0225, 0.8599], ["O", 0.253, 0.7846, 0.7105], ["O", 0.775, 0.4359, 0.2557], ["O", 0.8768, 0.5453, 0.8162], ["O", 0.6943, 0.7271, 0.9503], ["O", 0.4559, 0.057, 0.4711], ["O", 0.1639, 0.1744, 0.1588], ["O", 0.3907, 0.3746, 0.0247], ["Si", 0.787, 0.2532, 0.4381], ["Si", 0.0119, 0.8316, 0.8126], ["O", 0.3672, 0.1339, 0.0929], ["O", 0.0302, 0.3897, 0.1863], ["O", 0.6729, 0.5197, 0.6534], ["O", 0.6589, 0.5897, 0.3926], ["O", 0.5922, 0.0347, 0.651], ["In", 0.0972, 0.0884, 0.7487], ["Si", 0.9294, 0.1572, 0.9727], ["O", 0.1729, 0.4843, 0.7682], ["In", 0.6966, 0.8732, 0.6762], ["In", 0.2684, 0.4331, 0.9106], ["O", 0.0749, 0.3416, 0.4568], ["Si", 0.6686, 0.3438, 0.8611], ["O", 0.3082, 0.1076, 0.3084], ["In", 0.6783, 0.6585, 0.5466], ["Si", 0.2283, 0.617, 0.1983], ["O", 0.7916, 0.9152, 0.0602], ["O", 0.6773, 0.216, 0.145], ["Si", 0.0727, 0.0752, 0.1758], ["O", 0.4451, 0.9302, 0.2927], ["Si", 0.4167, 0.4338, 0.5401], ["O", 0.0209, 0.1878, 0.8749], ["O", 0.4497, 0.7784, 0.8189], ["O", 0.3899, 0.9503, 0.6522], ["Si", 0.8819, 0.6442, 0.7204], ["O", 0.9978, 0.7151, 0.7367], ["Si", 0.3194, 0.2494, 0.6964], ["O", 0.3228, 0.3108, 0.2234], ["In", 0.1814, 0.9136, 0.9934], ["O", 0.8791, 0.2835, 0.9903], ["In", 0.7179, 0.9086, 0.2069], ["Si", 0.4501, 0.6659, 0.8903], ["O", 0.8406, 0.0703, 0.9173], ["O", 0.1934, 0.6073, 0.3315], ["O", 0.8646, 0.9827, 0.4534], ["O", 0.996, 0.105, 0.5828], ["Si", 0.5583, 0.506, 0.7237], ["In", 0.133, 0.3991, 0.6124], ["O", 0.4542, 0.5234, 0.6383], ["O", 0.7902, 0.3809, 0.4826], ["O", 0.3416, 0.494, 0.4473], ["O", 0.8166, 0.9977, 0.6742], ["O", 0.6949, 0.9313, 0.8513], ["O", 0.9841, 0.8033, 0.4545], ["In", 0.4347, 0.2069, 0.9581], ["Si", 0.3927, 0.4083, 0.1613], ["O", 0.19, 0.2168, 0.6733], ["O", 0.3474, 0.882, 0.0009], ["O", 0.5662, 0.384, 0.7802], ["Si", 0.8057, 0.9364, 0.9321], ["O", 0.1083, 0.7845, 0.898], ["O", 0.7725, 0.7176, 0.7196], ["In", 0.367, 0.9331, 0.8309], ["Si", 0.6178, 0.7125, 0.06], ["In", 0.6118, 0.4252, 0.3496], ["O", 0.7073, 0.0477, 0.292], ["O", 0.9818, 0.3651, 0.6908], ["O", 0.8961, 0.5793, 0.6003], ["O", 0.4933, 0.6726, 0.0199], ["O", 0.5422, 0.5883, 0.8267], ["O", 0.6959, 0.6244, 0.1302], ["O", 0.512, 0.1424, 0.2752], ["In", 0.9732, 0.3693, 0.8605], ["Si", 0.8612, 0.8492, 0.4317], ["O", 0.158, 0.571, 0.5395], ["In", 0.0139, 0.6445, 0.4812], ["Si", 0.2613, 0.6027, 0.4489], ["O", 0.7777, 0.3229, 0.7851], ["O", 0.6964, 0.4304, 0.9634], ["O", 0.0439, 0.0653, 0.3056], ["Si", 0.4302, 0.0542, 0.338], ["O", 0.0382, 0.9324, 0.7345], ["O", 0.911, 0.516, 0.0567], ["O", 0.2742, 0.7376, 0.1735], ["O", 0.7681, 0.8029, 0.5176], ["O", 0.9351, 0.5737, 0.3493], ["O", 0.4154, 0.1659, 0.6582], ["O", 0.3196, 0.5216, 0.1687], ["O", 0.3352, 0.2885, 0.8257], ["In", 0.8213, 0.4147, 0.6452], ["In", 0.0453, 0.1734, 0.4293], ["In", 0.4041, 0.8437, 0.1553], ["Si", 0.8675, 0.0566, 0.5678], ["O", 0.8934, 0.2388, 0.3566], ["O", 0.6732, 0.2487, 0.364], ["O", 0.1159, 0.5884, 0.1258], ["O", 0.3242, 0.3564, 0.6085], ["O", 0.8142, 0.8042, 0.3076], ["O", 0.9006, 0.8519, 0.8855], ["O", 0.6188, 0.2282, 0.9114], ["In", 0.6341, 0.0865, 0.8131], ["In", 0.7698, 0.3528, 0.1075], ["O", 0.5845, 0.8159, 0.142], ["O", 0.3293, 0.7108, 0.4788], ["In", 0.9516, 0.4044, 0.3349], ["Si", 0.2938, 0.1822, 0.1937], ["Si", 0.4651, 0.0509, 0.6044], ["Si", 0.0391, 0.4817, 0.0911], ["O", 0.3285, 0.601, 0.893], ["Si", 0.6436, 0.1598, 0.2603], ["O", 0.5213, 0.3752, 0.4879], ["O", 0.4735, 0.0651, 0.8699]]}, "structure_after_r2scan": {"lattice_angstrom": [[11.678, -0.004, -0.511], [-0.004, 12.556, -0.29], [-0.511, -0.29, 11.654]], "sites_fractional": [["O", 0.5396, 0.7688, 0.634], ["In", 0.3605, 0.765, 0.6131], ["O", 0.9697, 0.1175, 0.1242], ["O", 0.1221, 0.3825, 0.9747], ["In", 0.7961, 0.6214, 0.2923], ["O", 0.5535, 0.421, 0.1966], ["In", 0.7916, 0.5696, 0.9631], ["O", 0.1398, 0.991, 0.167], ["O", 0.761, 0.1666, 0.5223], ["In", 0.1992, 0.677, 0.8106], ["O", 0.2274, 0.0489, 0.8634], ["O", 0.1898, 0.7333, 0.6441], ["O", 0.7879, 0.4393, 0.2566], ["O", 0.849, 0.5587, 0.7984], ["O", 0.7193, 0.7174, 0.9411], ["O", 0.4447, 0.0193, 0.4749], ["O", 0.1625, 0.2042, 0.2023], ["O", 0.4087, 0.3623, 0.0129], ["Si", 0.7822, 0.2555, 0.4317], ["Si", 0.0357, 0.8529, 0.8175], ["O", 0.3334, 0.142, 0.0828], ["O", 0.0539, 0.4143, 0.1923], ["O", 0.6559, 0.527, 0.6339], ["O", 0.6591, 0.5932, 0.3905], ["O", 0.5683, 0.0085, 0.6721], ["In", 0.0821, 0.0898, 0.7551], ["Si", 0.9085, 0.1577, 0.0066], ["O", 0.1712, 0.5115, 0.7728], ["In", 0.6846, 0.8744, 0.6782], ["In", 0.273, 0.4248, 0.895], ["O", 0.0763, 0.3591, 0.4718], ["Si", 0.6608, 0.3467, 0.8533], ["O", 0.3405, 0.1267, 0.3127], ["In", 0.6418, 0.6737, 0.542], ["Si", 0.2531, 0.6061, 0.1675], ["O", 0.8253, 0.8838, 0.0698], ["O", 0.5949, 0.2102, 0.1196], ["Si", 0.0817, 0.0986, 0.2167], ["O", 0.3982, 0.9166, 0.2795], ["Si", 0.4035, 0.4077, 0.5213], ["O", 0.9902, 0.1745, 0.8979], ["O", 0.3861, 0.7574, 0.8119], ["O", 0.3569, 0.9348, 0.6556], ["Si", 0.8877, 0.6541, 0.7198], ["O", 0.993, 0.7275, 0.7802], ["Si", 0.3054, 0.2349, 0.6749], ["O", 0.362, 0.3137, 0.222], ["In", 0.2235, 0.9984, 0.0289], ["O", 0.8472, 0.2724, 0.0232], ["In", 0.7551, 0.9231, 0.2153], ["Si", 0.4462, 0.6594, 0.884], ["O", 0.8109, 0.0673, 0.9567], ["O", 0.2095, 0.6035, 0.2954], ["O", 0.8416, 0.9813, 0.4646], ["O", 0.9656, 0.1205, 0.6063], ["Si", 0.5467, 0.5068, 0.7068], ["In", 0.0977, 0.4501, 0.6205], ["O", 0.4292, 0.5042, 0.6234], ["O", 0.7671, 0.3757, 0.4895], ["O", 0.3341, 0.464, 0.4152], ["O", 0.7879, 0.0225, 0.6857], ["O", 0.7053, 0.9153, 0.8584], ["O", 0.941, 0.8009, 0.5224], ["In", 0.4458, 0.1994, 0.965], ["Si", 0.4196, 0.4035, 0.1499], ["O", 0.1747, 0.1895, 0.6446], ["O", 0.3679, 0.9102, 0.0101], ["O", 0.5612, 0.3929, 0.7644], ["Si", 0.821, 0.9325, 0.9474], ["O", 0.1566, 0.8249, 0.8905], ["O", 0.7786, 0.724, 0.6796], ["In", 0.3666, 0.9387, 0.8387], ["Si", 0.6497, 0.7252, 0.054], ["In", 0.6239, 0.43, 0.3698], ["O", 0.7509, 0.0809, 0.2208], ["O", 0.976, 0.3653, 0.7037], ["O", 0.9423, 0.5797, 0.6165], ["O", 0.5133, 0.6963, 0.0082], ["O", 0.5372, 0.5961, 0.8096], ["O", 0.7186, 0.6318, 0.1277], ["O", 0.5489, 0.0709, 0.2888], ["In", 0.9554, 0.3424, 0.8765], ["Si", 0.8324, 0.8513, 0.4555], ["O", 0.1659, 0.5595, 0.5031], ["In", 0.0471, 0.6791, 0.5132], ["Si", 0.27, 0.5785, 0.421], ["O", 0.7782, 0.3361, 0.7902], ["O", 0.6821, 0.4307, 0.9661], ["O", 0.0625, 0.0872, 0.3492], ["Si", 0.4301, 0.0301, 0.3371], ["O", 0.0456, 0.9322, 0.7171], ["O", 0.9383, 0.4819, 0.0011], ["O", 0.3011, 0.7171, 0.1378], ["O", 0.7076, 0.8277, 0.5008], ["O", 0.9511, 0.5848, 0.3719], ["O", 0.3988, 0.1428, 0.656], ["O", 0.3491, 0.5125, 0.1562], ["O", 0.3241, 0.2819, 0.8079], ["In", 0.8159, 0.4354, 0.6552], ["In", 0.0545, 0.1961, 0.4811], ["In", 0.4293, 0.8219, 0.1424], ["Si", 0.8386, 0.0684, 0.5741], ["O", 0.9014, 0.2521, 0.3748], ["O", 0.6746, 0.2501, 0.3291], ["O", 0.1421, 0.5724, 0.0769], ["O", 0.3205, 0.3267, 0.5824], ["O", 0.8193, 0.8056, 0.3199], ["O", 0.9413, 0.9029, 0.8981], ["O", 0.6148, 0.2331, 0.888], ["In", 0.6518, 0.0775, 0.826], ["In", 0.7111, 0.3453, 0.1193], ["O", 0.6159, 0.8244, 0.1423], ["O", 0.3575, 0.6734, 0.464], ["In", 0.9651, 0.4158, 0.334], ["Si", 0.3005, 0.1985, 0.2046], ["Si", 0.4413, 0.0269, 0.6111], ["Si", 0.065, 0.4635, 0.0721], ["O", 0.3378, 0.5863, 0.9081], ["Si", 0.6369, 0.1485, 0.2356], ["O", 0.5195, 0.3611, 0.4789], ["O", 0.4904, 0.0573, 0.8884]]}, "run_times": ["r²SCAN and HSE06 on the channel's crystal in our DFT code (8 atoms): 64 s on 16 vCPUs (AMD EPYC).", "melt, quench and vibrations of the glass with PET-MAD, 6 runs (121 atoms): 1,505 to 3,036 s each on 4 vCPUs (AMD EPYC, Intel Xeon).", "r²SCAN relaxation of the glass in our DFT code, 6 runs (121 atoms): 483 to 802 s each on 16 vCPUs (AMD EPYC, Intel Xeon).", "levels of the glass in our DFT code, once with HSE06 and twice with dielectric-dependent PBE0, 6 runs (121 atoms): 249 to 633 s each on 16 vCPUs (AMD EPYC, Intel Xeon).", "melt and quench of the insulator on the channel with PET-MAD, 10 runs (276 atoms): 669 to 1,914 s each on 16 vCPUs (AMD EPYC, Intel Xeon).", "r²SCAN relaxation of the stack in our DFT code, 10 runs (276 atoms): 491 to 1,558 s each on 16 vCPUs (AMD EPYC, Intel Xeon)."]}